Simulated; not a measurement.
{"property": "core-level binding energies and their shifts (XPS)", "surface": "Ge(100)-(2×1), with one OH and one H on each dimer, and every OH on the same side of the row", "species": "N2O (nitrous oxide), after a reaction on the surface. It is split into N2 (with no bond to the surface) and O (bonded to the surface's Ge). Within the adsorbate 1 N–O bond opened. Within the slab 1 Ge–Ge bond opened.", "structure_from": "r²SCAN+rVV10 in our DFT code relaxed it, after a search with a learned potential. That search was for the whole adsorbate and met this product on the way, so other products may lie lower, and the barrier to it wasn't calculated. In that functional it lies at -3.29 eV from the clean slab and the free adsorbate.", "series": ["Core levels of the products of the adsorption of oxidants on Ge(100)-(2×1), with one OH and one H on each dimer, and every OH on the same side of the row, changing the oxidant", "Core levels of the products of the adsorption of N2O on the hydroxylated (100) faces of Si and Ge, changing the share of Ge", "Core levels of the products of the adsorption of N2O on Ge(100), changing how the surface is ended"], "slab": "The slab was cut from the bulk crystal, with 7 atomic layers and an H-capped back. The lowest 2 layers and their H are held. The best arrangements from annealing with the learned potential PET-MAD-S were at most 0.01 eV lower in DFT. Here its cell has 56 Ge, 24 H, 5 O and 2 N in all, on 1.28 nm², which makes 0.78 of the added species per nm².", "definition": "A binding energy is the energy that takes one electron out of that atom's core shell, with the other electrons relaxed and the nuclei held, as in the main line of an X-ray photoelectron spectrum (XPS). It counts from the clean face's vacuum level, with the substrate's own lines held where they are on the clean face, as spectra are aligned in practice. A measured spectrum counts from the sample's Fermi level, and so lies several eV lower, so it's the distances between the lines here, the substrate's included, that compare with one. A shift is this line less the other, so that a positive one is a higher binding energy. Its initial-state part is the change in the depth of the shell's Kohn–Sham level without a hole, and its final-state part is the rest, which is negative where the hole is better screened. Satellites, multiplets and vibrations are left out.", "method": "Plane-wave PAW DFT in VASP 6.6.1, in r²SCAN, HSE06 and PBEsol, all on that one structure, with a cutoff of 450 eV, real-space projectors, Gaussian smearing of 0.05 eV, a shifted 2×2 mesh, and the Coulomb kernel cut off across the vacuum. The PAW files are Ge_d, H, O and N_GW. Each energy is the difference of two self-consistent total energies, with and without the hole (ΔSCF). The hole is spherical and has no spin, and the rest of the core is frozen. The runs have no spin. The electron leaves the slab. Our own classical correction turns the thin slab, with a hole in every cell, into a thick solid with one hole. It treats the hole as a charge in a layered dielectric (after Komsa and Pasquarello, Phys. Rev. Lett. 110, 095505, 2013), whose permittivity is the slab's own answer to a field in r²SCAN. With a hole the bands' fillings are held, with few or no empty bands, so VASP's warnings of too few bands and of their order are expected. The energy is minimised until a step gains under 3 meV, or for at most 16 steps (twice, if those still gain over 30), in PBEsol from the ground state's orbitals, and then in each other functional from the last one's. That aims at the state which grows out of the ground state, though where the hole pulls an empty level down, electrons can drift into it. Ge's 3d shell is in the valence, so a hole in its 3p shell stands in for one in 3d. HSE06 took one point of that mesh, plus r²SCAN's change from there to the whole mesh. Charges are Bader's, from critic2, and count the hole's own. They're only a rough guide to a shift, since a hole makes its atom's basin swell, and the border between two atoms of one element moves easily. So a species' gain of Bader electrons overstates what the hole draws from the slab, most of all where its atom is bonded to the surface. A bond here is a distance within about 0.4 Å of the sum of two covalent radii.", "scale": "The calculation gives only differences, so each functional is made to match one measured line of each element, which no shift depends on: O 1s at 539.9 eV in H2O gas (as given by Ozaki et al., 2016); N 1s at 405.52 eV in NH3 gas (as given by Jana and Herbert, 2023); Ge 3d5/2 at 36.85 eV in GeH4 gas (our estimate from the unresolved doublet's 36.9 eV in Perry and Jolly, 1973, on a later calibration).", "known_errors": "Our lab check was on bare and ended faces of Si, Ge, diamond and SiC, small organic molecules on Si and Ge, and bare III–V faces. r²SCAN missed 31 measured shifts between two lines of one element in one sample by 0.12 eV on average, or 25% of their mean size (HSE06 by 0.12 eV and PBEsol by 0.14 eV), and by 0.6 at most, and had the right sign in 24 of the 25 of 0.2 eV or more. It missed 6 distances between lines of unlike elements by 0.17 eV on average, or 0.06% (HSE06 by 0.16 eV and PBEsol by 0.24 eV), and by 0.3 at most. In a change of those from one species or surface to another it missed by 0.23 eV, or 25% of the changes' mean size. That met our own marks. On the molecules by which we chose the PAW files, r²SCAN's shifts differed on average from those of all-electron PySCF, whose whole core relaxes, by 0.03 eV for O (2%; 8 molecules; 0.05 eV in the final-state part alone), 0.04 eV for N (1%; 8 molecules; 0.02 eV in the final-state part alone) and 0.04 eV for Ge (1%; 5 molecules; 0.10 eV in the final-state part alone). In tests on a few insulators and semiconductors, a line moved by 0.03 eV on average and 0.16 at most with the holes twice as far apart, at the same coverage (21 holes, in PBEsol); by 0.03 eV on average and 0.10 at most with a thicker slab (9 holes, in PBEsol); by 0.01 eV on average and 0.08 at most with a finer k-mesh (15 holes, in PBEsol); by 0.03 eV on average and 0.13 at most with a cutoff of 600 eV and exact projectors (9 holes, in r²SCAN). No shift of a surface species from a free molecule was checked against measurements, and such a one also has the error of the face's vacuum level. The lines are for this coverage, and include the field of the species in the other cells. In three PBEsol tests outside metals, a quarter of the coverage moved a line by 0.14 to 0.37 eV, or 14 to 27% of the species' change to the vacuum level. A line also depends on its structure: bonds 0.02 Å shorter moved one molecule's Hf 4f by 0.22 eV.", "substrate": {"about": "Its own lines are of a hole on one atom near the clean slab's middle, which is only 6 Å under its outermost atoms, moved by their initial-state shifts to the mean of that element's atoms there.", "binding_energy_eV": {"Ge 3d5/2": {"r²SCAN": 33.84, "HSE06": 33.95, "PBEsol": 33.87}}, "standard_deviation_of_those_atoms'_levels_in_r²SCAN_eV": {"Ge": 0.11}, "electronic_permittivity_in_the_slab's_middle_in_r²SCAN": 13.6, "change_of_the_vacuum_level_from_the_clean_face's_in_r²SCAN_eV": 0.05}, "lines": [{"line": "O 1s", "atom": "O1", "which_is": "O, bonded to 2 Ge of the surface", "atoms_like_it_with_itself": 1, "bond_lengths_ang": {"surface Ge": [1.79, 1.79]}, "height_over_the_clean_face's_outermost_heavy_atom_ang": -0.8, "binding_energy_eV": {"r²SCAN": 534.88, "HSE06": 534.84, "PBEsol": 534.97}, "shifts": [{"from": "free N2O's O bonded to N", "eV": {"r²SCAN": -6.93, "HSE06": -6.85, "PBEsol": -6.85}, "initial-state_part_in_r²SCAN_eV": -2.81, "final-state_part_in_r²SCAN_eV": -4.12}], "in_r²SCAN": {"bader_charge_without_and_with_the_hole_e": [-1.24, -0.77], "species'_gain_of_bader_electrons_with_the_hole": 0.52, "correction_for_the_hole's_images_already_included_eV": 2.28}}, {"line": "N 1s", "atom": "N2", "which_is": "N in N2 (which has no bond to the surface), bonded to N", "atoms_like_it_with_itself": 2, "bond_lengths_ang": {"N": [1.09]}, "hydrogen_bonds": ["accepted from O, 2.26 Å from the H"], "height_over_the_clean_face's_outermost_heavy_atom_ang": 1.6, "doubt": "Its energy was slow to settle, probably as electrons drifted into a level that the hole pulls down. So every functional's value may include some or all of that transfer, and a measured line may be split, or lie higher. The hole draws much of an electron from the slab, although its species has no bond to the surface. That state may be weak in a spectrum, whose main line would then lie higher.", "binding_energy_eV": {"r²SCAN": 406.15, "HSE06": 406.59, "PBEsol": null}, "why_null": {"PBEsol": "Its electrons didn't reach self-consistency."}, "shifts": [{"from": "free N2O's N bonded to N", "eV": {"r²SCAN": -2.37, "HSE06": -2.13}, "initial-state_part_in_r²SCAN_eV": 0.35, "final-state_part_in_r²SCAN_eV": -2.72}], "in_r²SCAN": {"bader_charge_without_and_with_the_hole_e": [null, -0.64], "species'_gain_of_bader_electrons_with_the_hole": 0.63, "correction_for_the_hole's_images_already_included_eV": 2.57}}, {"line": "Ge 3d5/2", "atom": "Ge3", "which_is": "surface Ge bonded to O and 2 Ge, and to O of the species", "atoms_like_it_with_itself": 1, "bond_lengths_ang": {"O": [1.78], "Ge": [2.44, 2.44], "species O": [1.79]}, "height_over_the_clean_face's_outermost_heavy_atom_ang": -1.6, "binding_energy_eV": {"r²SCAN": 34.77, "HSE06": 34.88, "PBEsol": 34.73}, "shifts": [{"from": "the substrate's own line", "eV": {"r²SCAN": 0.93, "HSE06": 0.93, "PBEsol": 0.86}, "initial-state_part_in_r²SCAN_eV": 0.38, "final-state_part_in_r²SCAN_eV": 0.55}], "in_r²SCAN": {"bader_charge_without_and_with_the_hole_e": [1.24, 1.16], "correction_for_the_hole's_images_already_included_eV": 2.25}}, {"line": "Ge 3d5/2", "atom": "Ge4", "which_is": "surface Ge bonded to H and 2 Ge, and to O of the species", "atoms_like_it_with_itself": 1, "bond_lengths_ang": {"H": [1.54], "Ge": [2.45, 2.45], "species O": [1.79]}, "height_over_the_clean_face's_outermost_heavy_atom_ang": -1.5, "binding_energy_eV": {"r²SCAN": 34.53, "HSE06": 34.62, "PBEsol": 34.51}, "shifts": [{"from": "the substrate's own line", "eV": {"r²SCAN": 0.69, "HSE06": 0.67, "PBEsol": 0.64}, "initial-state_part_in_r²SCAN_eV": 0.22, "final-state_part_in_r²SCAN_eV": 0.47}], "in_r²SCAN": {"bader_charge_without_and_with_the_hole_e": [0.95, 0.81], "correction_for_the_hole's_images_already_included_eV": 2.24}}], "agreement_of_the_functionals": {"shifts_whose_sign_they_agree_on": 4, "shifts_whose_sign_they_disagree_on": 0, "their_mean_span": "0.11 eV, or 4% of the shifts' mean size"}, "clean_face's_top_atoms'_binding_energies_in_r²SCAN_eV": ["O bonded to H and Ge, 0.0 Å deep: 536.06", "Ge bonded to O and 3 Ge, 1.7 Å deep: 34.35", "Ge bonded to H and 3 Ge, 1.6 Å deep: 33.93", "Ge bonded to 4 Ge, 2.9 Å deep: 33.77"], "structure": {"about": "In Å, with z along the outward normal. The atoms with lines are numbered, and the rest of the species and the slab's nearest atoms follow.", "cell_ang": [[11.313, 0.0, 0.0], [0.0, 11.313, 0.0], [0.0, 0.0, 24.0]], "atoms": ["O1 0.00 0.00 0.00", "N2 0.90 1.90 2.46", "Ge3 -1.15 1.15 -0.74", "Ge4 1.18 -1.16 -0.68", "N 0.63 1.01 3.02", "H 1.81 -1.79 0.57", "O -1.93 1.93 0.66", "H 1.43 3.85 1.44", "H -2.52 1.32 1.11", "Ge -2.77 -0.07 -2.10", "Ge 0.08 2.83 -2.01", "Ge -0.05 -2.78 -2.05", "Ge 2.79 0.08 -2.04", "O 1.78 4.49 0.82"]}, "run_times": ["the ground state of a slab in VASP, in PBEsol and then r²SCAN, with its answer to a field (87 atoms): 1,291 s on 16 vCPUs (AMD EPYC).", "the ground state of a slab in VASP, in PBEsol and then r²SCAN and then HSE06 (87 atoms): 2,009 s on 16 vCPUs (Intel Xeon).", "a core hole of a slab in VASP, in PBEsol and then r²SCAN, 4 runs (87 atoms): 511 to 1,062 s each on 16 vCPUs (AMD EPYC, Intel Xeon).", "a core hole of a slab in VASP, in PBEsol and then r²SCAN and then HSE06, 4 runs (87 atoms): 1,594 to 3,461 s each on 16 vCPUs (AMD EPYC, Intel Xeon)."]}